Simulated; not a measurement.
{"formula": "LaCoRhSi2", "space_group": "I-4m2", "property": "relaxed structure and formation energy", "method": {"name": "r²SCAN", "program": "dft", "known_error": "On magnetic metals in our tests, it missed measured formation enthalpies by 0.08 eV per atom and volumes by 2% on average. Its competing phases and elements may have used any of our builds. Put on one zero, their energies agreed within 0.13 meV per atom in nine of ten, but about one magnetic run in fifty ended in another state."}, "notes": ["A learned potential took the relaxation's first steps, and DFT finished it. No distortion of lower symmetry was looked for, except any that an order of spins or orbitals brings, so the crystal may be unstable against one.", "The hull is built from a list of measured and predicted phases of these elements, in the same method. Most of those were relaxed by a learned potential and then loosely by DFT, which in a few left the potential's cell as it was.", "In our tests the cohesive energies of 22 transition metals missed by 0.4 eV per atom on average, and a compound carries its elements' errors in proportion.", "The states at the Fermi level are averaged over about 0.1 eV.", "The formation energy is relative to double hcp La, ferromagnetic fcc Co (lower in r²SCAN than its usual form), fcc Rh and diamond Si.", "Our list of phases has no other structure of this formula, so none was compared.", "r²SCAN puts the magnetic metals Cr, Fe and Co too low in energy beside many of their compounds, so one that has been made can seem unstable, most of all where that element is among its competing phases. In our tests, the formation energies of CoSb, Co₂P, Zr₂Co, HfCo₂, FeGe, FeSi and Cr₃Si lay about 0.1 to 0.2 eV per atom above measured ones, but those of Pt's alloys with Cr or Fe (CrPt₃, FePt, FePt₃ and Fe₃Pt) lay about as far below."], "caution": "Some of these results are doubtful; see the notes after them.", "structure": {"cell": {"a": 4.121, "c": 10.06}, "sites": [["La", "2a", 0, 0, 0], ["Co", "2c", 0, 0.5, 0.25], ["Rh", "2d", 0, 0.5, 0.75], ["Si", "4e", 0, 0, 0.3641]], "relaxed_in": "r²SCAN", "before_relaxation": {"source": "a calculated one from the Alexandria database", "space_group": "I-4m2", "cell": {"a": 4.056, "c": 10.311}, "sites": [["La", "2a", 0, 0, 0], ["Co", "2c", 0, 0.5, 0.25], ["Rh", "2d", 0, 0.5, 0.75], ["Si", "4e", 0, 0, 0.3689]]}}, "values": {"formation_energy_eV_per_atom": -0.874, "energy_above_hull_meV_per_atom": 17, "cohesive_energy_eV_per_atom": 5.56, "band_gap_eV": 0.0, "states_at_fermi_level_per_eV_per_atom": 0.54, "unenhanced_sommerfeld_coefficient_mJ_per_K2_per_mol_of_atoms": 1.27, "density_g_per_cm3": 6.94, "volume_Å3_per_atom": 17.08, "magnetic_order": "antiferromagnetic", "kind_of_order_is_decided_in_this_method": true, "net_moment_μB_per_formula_unit": 0.0, "dimensions_of_bonding": 3, "is_polar": false, "nearest_neighbours_Å": {"Co–Si": 2.36, "Rh–Si": 2.36, "La–Si": 3.22}, "neighbours": {"La": "8 Si at 3.22 Å, 4 Co at 3.25 Å and 4 Rh at 3.25 Å [2 more Si at 3.66 Å]", "Co": "4 Si at 2.36 Å, 4 Rh at 2.91 Å and 4 La at 3.25 Å", "Rh": "4 Si at 2.36 Å, 4 Co at 2.91 Å and 4 La at 3.25 Å", "Si": "2 Co at 2.36 Å, 2 Rh at 2.36 Å, 1 Si at 2.73 Å and 4 La at 3.22 Å [1 more La at 3.66 Å]"}, "lowest_mixture_of_other_formulas": [{"formula": "LaCo2Si2", "space_group": "I4/mmm", "share_of_atoms": 0.5, "formation_energy_eV_per_atom": -0.653, "structure_is_from": "the Materials Project"}, {"formula": "LaRh2Si2", "space_group": "I4/mmm", "share_of_atoms": 0.5, "formation_energy_eV_per_atom": -1.129, "structure_is_from": "the Materials Project"}], "energy_above_that_mixture_meV_per_atom": 17}, "notes_on_the_results": {"notes": ["Only some starts reach its moments, and DFT often gives such a metal moments that the real one lacks, so this one's may not be real."]}, "run_times": {"relaxation_and_ground_state": ["The learned potential PET-OMat, first guess at the structure, which DFT may not use (5 atoms): 8 s on 4 vCPUs (AMD EPYC).", "r²SCAN single point, 20 runs: from 5 s (5 atoms, 400 k-points, light settings) to 26 s (5 atoms, 1,125 k-points, spin-polarised) on 4 vCPUs (AMD EPYC), summing to 4.9 min.", "r²SCAN single point, 3 runs (10 atoms, spin-polarised): from 15 s (256 k-points, light settings) to 18 s (576 k-points) on 16 vCPUs (AMD EPYC), summing to 49 s.", "r²SCAN relaxation, 2 runs (5 atoms, 512 k-points, 5 steps): 13 s and 23 s (spin-polarised) on 4 vCPUs (AMD EPYC).", "r²SCAN relaxation, 2 runs (10 atoms, spin-polarised): 24 s (240 k-points, 8 steps) and 27 s (576 k-points, 5 steps) on 16 vCPUs (AMD EPYC).", "r²SCAN single point with band energies (10 atoms, 576 k-points, bands at 254 k-points, spin-polarised): 32 s on 16 vCPUs (AMD EPYC).", "Together these used 58 vCPU-minutes."]}}